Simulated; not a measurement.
{"formula": "Mn2Sb", "space_group": "P4/nmm", "property": "relaxed structure and ground state", "method": {"name": "HSEsol", "program": "dft", "in_general": "The crystal is relaxed with density functional theory in a plane-wave PAW code, using HSEsol, a hybrid of PBEsol with a quarter of exact exchange at short range, with spin. DFT starts from a learned potential's guess (PET-MAD or PET-OMat) where that lies near the starting structure, and from the starting structure too where the guess goes far. A few collinear magnetic orders are tried wherever a moment survives, and the relaxation keeps the starting symmetry unless such an order lowers it. All this is at 0 K, for perfectly ordered crystals, without zero-point energy, spin–orbit coupling, a Hubbard U or long-range dispersion forces. Here r²SCAN relaxes each crystal first and searches its magnetic orders. HSEsol then relaxes it again on a coarser k-mesh, and its energy is corrected to the usual mesh by the change that r²SCAN shows between the two. In HSE06, where we tested it, that leaves an error of about 2 meV per atom in an insulator, and up to 20 in a metal. Where both functionals give a crystal no moments and a gap of over 0.15 eV, and r²SCAN shows that the coarser mesh displaces its structure, that is corrected in the same way.", "caveats": ["In a magnetic alloy or element, HSEsol has several states of the d orbitals, and one of lower symmetry may lie below this one. In our tests in HSE06 one did in four of eight such metals, by 0.04 to 0.21 eV per atom. Opposed spins can themselves lower the symmetry and reach such a state, so the difference between the two orders may be off by as much.", "HSEsol keeps HSE06's screening length, which HSE06's authors chose partly by its agreement with 13 solids' measured band gaps."]}, "notes": ["In a magnetic alloy or element, HSEsol has several states of the d orbitals, and one of lower symmetry may lie below this one. In our tests in HSE06 one did in four of eight such metals, by 0.04 to 0.21 eV per atom. Opposed spins can themselves lower the symmetry and reach such a state, so the difference between the two orders may be off by as much.", "HSEsol began from r²SCAN's result, and ran on a coarser k-mesh. Its energy is corrected to the usual mesh by the change that r²SCAN shows between the two, which in a metal leaves it uncertain by 5 to 20 meV per atom."], "caution": "Some of these results are doubtful; see the notes after them.", "structure": {"origin_choice": 2, "cell": {"a": 4.249, "c": 6.473}, "sites": [["Mn", "2a", 0.75, 0.25, 0], ["Mn", "2c", 0.25, 0.25, 0.2968], ["Sb", "2c", 0.25, 0.25, 0.7269]], "relaxed_in": "HSEsol", "starting_structure": "a measured one from the Crystallography Open Database", "before_relaxation": {"space_group": "P4/nmm", "origin_choice": 2, "cell": {"a": 4.078, "c": 6.557}, "sites": [["Mn", "2a", 0.75, 0.25, 0], ["Mn", "2c", 0.25, 0.25, 0.2897], ["Sb", "2c", 0.25, 0.25, 0.7207]]}}, "values": {"volume_Å3_per_atom": 19.48, "density_g_per_cm3": 6.58, "formation_energy_eV_per_atom": -0.224, "band_gap_eV": 0.0, "magnetic_order": "ferrimagnetic", "net_spin_moment_μB_per_formula_unit": 0.89, "largest_atomic_spin_moment_μB": 4.5}, "measured": ["Measured at an unlisted temperature: a = 4.078 Å and c = 6.557 Å (Zeitschrift für Kristallographie 171, 23, 1985; COD 9008320). The relaxed volume is 7.2% larger. In the measured cell, the relaxed fractional coordinates put every atom within 0.05 Å of its measured place."], "notes_on_the_results": {"notes": ["Relaxed Mn₂Sb: space group P4/nmm, 6 atoms in the primitive cell, 19.48 Å³ per atom, 6.58 g/cm³", "Neighbours: Mn1 has 4 Sb at 2.76 Å and 8 Mn (4 at 2.86 and 4 at 3.00 Å) [cuboctahedron]. Mn2 has 5 Sb (1 at 2.78 and 4 at 3.01 Å) and 4 Mn at 2.86 Å. Sb has 9 Mn (4 at 2.76, 1 at 2.78 and 4 at 3.01 Å).", "Formation energy: −0.224 eV per atom, from antiferromagnetic δ-Mn (space group Im-3m, not its usual form) and rhombohedral Sb (space group R-3m).", "Magnetism: undecided, since the lowest states are too close to rank with confidence. One has opposed spins and no net moment, and the results here are for another, which is ferrimagnetic, with a net moment of 0.89 μB per formula unit (μ₀M = 0.177 T). That doubt is from r²SCAN's search. Spins are opposed in all of the Mn1–Mn2 pairs at 2.86 Å and in none of the Mn1–Mn1 pairs at 3.00 Å. The moments within atomic spheres, whose radii are about 0.4 of each atom's shortest bond and so grow with it, are Mn1 −3.87, Mn2 4.50, Sb 0.05 μB. r²SCAN searched the magnetic orders from 20 collinear starts, and its best with opposed spins was then relaxed in HSEsol, as were parallel spins. In HSEsol it lies 71 meV per Mn below them, give or take 30 on these k-meshes. In r²SCAN itself, the best order with opposed spins lies 70 meV per Mn below parallel spins.", "r²SCAN had relaxed the crystal to 18.84 Å³ per atom.", "Band gap (HSEsol): none, so it is a metal. The run keeps the crystal's symmetry, so it would miss a gap that needs orbitals or charges to order."]}, "run_times": {"this_calculation": ["r²SCAN single point, 24 runs (spin-polarised): from 6 s (6 atoms, 294 k-points, light settings) to 30 s (6 atoms, 720 k-points) on 4 vCPUs (AMD EPYC), summing to 4.4 min.", "r²SCAN single point, 6 runs (12 atoms, spin-polarised): from 7 s (392 k-points) to 13 s (144 k-points, light settings) on 16 vCPUs (AMD EPYC), summing to 61 s.", "r²SCAN relaxation, 5 runs (spin-polarised): from 7 s (6 atoms, 384 k-points, 7 steps) to 43 s (12 atoms, 168 k-points, 8 steps) on 16 vCPUs, summing to 78 s.", "HSEsol single point, 4 runs (6 atoms, 108 k-points, spin-polarised): 49 s to 1.9 min each on 16 vCPUs, summing to 5.2 min.", "HSEsol relaxation, 2 runs (6 atoms, 108 k-points, spin-polarised): 4.5 min (5 steps) and 6.0 min (6 steps) on 16 vCPUs (AMD EPYC).", "Together these used 5.1 vCPU-hours."]}}